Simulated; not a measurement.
{"formula": "Sr2PtO3", "space_group": "Immm", "property": "Bader charges", "method": {"name": "r²SCAN, with Bader's analysis of the density", "program": "our DFT code", "known_error": "In our tests on over 100 crystals, our DFT code's and VASP's mean charges of an element differed by 0.01 e in the median, and by about 0.3 e at most, in perchlorates, where our DFT code's match a calculation with all the electrons."}, "notes": ["Sites are numbered by element in the order of the structure's list, and are given only where an element's atoms differ by 0.05 e or more.", "A Bader charge is not an oxidation state: in a salt it's usually smaller, and in an alloy it also counts how the atoms share the space.", "Our own script averages the atoms' charges, and gives any maximum of the density on a bond between two like atoms of a non-metal or metalloid to those atoms.", "The values leave out spin–orbit coupling."], "caution": "The crystal's structure or ground state is in some doubt; see the notes after the results.", "values": {"mean_charges_e": {"Sr": 1.57, "Pt": 0.71, "O": -1.28}, "charges_of_unlike_sites_e": {"O1": -1.21, "O2": -1.31}, "mean_basin_volumes_Å3": {"Sr": 16.3, "Pt": 18.1, "O": 13.6}}, "structure": {"cell": {"a": 3.579, "b": 4.001, "c": 12.78}, "sites": [["Sr", "4i", 0, 0, 0.3532], ["Pt", "2a", 0, 0, 0], ["O", "2d", 0.5, 0, 0.5], ["O", "4i", 0, 0, 0.1611]], "relaxed_in": "r²SCAN", "starting_structure": "a calculated one from the Alexandria database"}, "ground_state": {"method": "r²SCAN", "program": "our DFT code", "energy_above_hull_meV_per_atom": 22, "magnetic_order": "none"}, "notes_on_the_results": {"notes": ["The remaining notes are on the crystal's structure and ground state.", "In our tests on compounds of Rh, Ir, Pd, Pt or Au with oxygen or a halogen, so narrow a gap in r²SCAN was typically 45 to 65% narrower than HSE06's, which may itself be too wide."]}, "run_times": {"this_property": ["Our DFT code, r²SCAN single point with Bader charges (6 atoms, 405 k-points): 10 s on 4 vCPUs (AMD EPYC)."]}}